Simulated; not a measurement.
{"series": "Trapped holes in amorphous In–Ga oxide (In:Ga = 2:1)", "what_changes": "the site", "about": "These values are gathered from the members' own records, and the series may have further members that aren't given here. A pair of members is compared in the methods that have both. The methods disagree on it if two put it in opposite orders, each by more than any stated margin, and it's otherwise too close to tell if one is within that margin. Signs are counted likewise. A percentage is null where the mean size is within the margin. Agreement between methods doesn't show that they're right.", "quantities": [{"quantity": "the level (+2/0) from the conduction edge, in eV", "methods_and_checks": ["Plane-wave PAW DFT in our DFT code, in periodic amorphous cells of about 72 metal atoms that a learned potential quenched and r²SCAN relaxed. r²SCAN found the structures, and the hybrids are single points there. DD-PBE0 has 1/ε∞ of exact exchange, and HISS is a double range-separated hybrid. Each site is an O that was chosen for having the largest share of its cell's highest filled level in r²SCAN. \"HSE06, relaxed\" is no single point, but has each structure converged again in HSE06. At each charge DFT relaxed starting structures about the site. Where a first round of those gave a form of the wanted sort, with an even number of electrons, a learned potential proposed more. The lowest form of that sort was taken, which needn't be the lowest in the cell. Where hops were searched, it then settled, step by step, into any lower minimum that it reaches with its charge kept, either over less than 0.2 eV or, if that minimum is no hop away, by a way no higher than its lowest hop. The film wasn't annealed about it. No atom comes or goes, and charge 0 is the perfect film. At +2 two O are bonded, as a peroxide. The first starts lay within about 3.5 Å of the chosen O, and were followed wherever they relaxed to. At +1 one hole is trapped, within 4.2 Å of the chosen O, and may lie on other atoms. A single hole counts as trapped if two atoms have at least 0.45 of its spin in r²SCAN, by Hirshfeld's moments. r²SCAN tends to spread a hole, and to distort the film too little about it. It may find none where a hybrid would, and the hybrids' single points may bind one too weakly. That, or a missed form, would make the correlation energy U too low. So a hole was also relaxed in HSE06 directly, with the metals pushed back from one O near the defect, and the spin set there. It began from r²SCAN's lowest minimum, or from the form with no hole, and r²SCAN's starts may include its result. In \"HSE06, relaxed\", levels and comparisons between sites take the lower of the two forms, unless that hole went over 4.2 Å away. Where it's over 0.1 eV the lower, those comparisons leave out the other methods' values that involve this charge, as a film's means always do. They leave out those values in every method where HSE06's hole didn't stay at the defect, and r²SCAN's lies over 0.2 eV above one that spread or went elsewhere. A formation energy has the Fermi level at the same method's conduction edge and has Kumagai and Oba's correction for a charge's images. A level (q/q′) is the Fermi level at which those charges' lowest forms tie. Unless they say otherwise, levels are counted from the same method's conduction edge in the perfect cell, with its atoms at rest, so a positive one is in the band. The valence edge is that cell's highest filled level, and a level under it means that the holes would rather be in the band. Two charges' forms may lie at different places, and what is calculated from both then includes the energy of that move. A site that has no such form, as one that traps nothing, has no value. At 30 sites of ten such defects in three compositions, r²SCAN's search was repeated with up to twice the starts and other random shakes. Of their 55 forms, 51 kept their energy within 0.05 eV. The other four differed by 0.3 to 0.5 eV (20 to 35% of r²SCAN's mean gap), two each way, so a search can miss a lower form. In cells four times as large, relaxed again in r²SCAN at the lower cutoff and with no new search, 55 formation energies moved by 0.13 eV, and 39 levels by 0.12 (root mean squares; both about 9% of that gap). Those of charged added O, of two holes and of two trapped electrons moved by up to 0.5. One lone hole spread further there. At the same structures, 16 r²SCAN levels differed in VASP by 0.04 eV, and 47 formation energies by 0.08 (root mean squares; 3 and 6% of that gap). From each method's conduction edge, 27 two-electron levels of added O, and of N, F or Cl in an O's place, lay on average 0.60 eV higher in r²SCAN than in the RPA with G₀W₀'s edge, and 0.42 higher in HSE06 (20 and 14% of G₀W₀'s gap). DD-PBE0's and HISS's differed from the RPA's by 2 and 4% of it (root mean squares). No energy or level of this defect in an amorphous film was compared with a measurement, so those and their trends with composition are unchecked. We found no sound measured energy of a peroxide of In, Ga or Zn. In crystals, the enthalpies of making Li₂O₂, SrO₂ and BaO₂ from their metals' oxides and O₂ were compared with measured ones, at 298 K and with r²SCAN's harmonic modes. HSE06's were too high by 0.29 eV for each added O (a root mean square; 49% of their size), which misses our bar of 0.2 eV, DD-PBE0's by 49%, HISS's by 41% and r²SCAN's by 27%. HSE06's changes between metals were off by 17% of the measured changes, within our bar of 50%. In crystalline β-Ga₂O₃ a spin resonance is put down to a hole that traps itself on one O, though that is disputed. r²SCAN's search found none there, which is a miss. HSE06's direct relaxation was added after that, and so doesn't count, but traps one, with its level 0.14 eV (3% of the gap) over the valence edge. HSE06's gap of amorphous InGaZnO₄ is 21% under measured ones, and DD-PBE0's and HISS's are 8 to 9% over."], "members": [{"member": "cell 1, site 169", "r²SCAN": -1.08, "HSE06": -1.23, "DD-PBE0": -1.57, "HISS": -1.69, "HSE06, relaxed": -1.28}, {"member": "cell 2, site 172", "r²SCAN": -1.33, "HSE06": -1.4, "DD-PBE0": -1.75, "HISS": -1.86, "HSE06, relaxed": -1.44}, {"member": "cell 3, site 151", "r²SCAN": -1.19, "HSE06": -1.32, "DD-PBE0": -1.66, "HISS": -1.78, "HSE06, relaxed": -1.33}, {"member": "cell 4, site 146", "r²SCAN": -1.21, "HSE06": -1.31, "DD-PBE0": -1.65, "HISS": -1.72, "HSE06, relaxed": -1.36}, {"member": "cell 5, site 155", "note": "Its defect led to a lower form of the cell.", "r²SCAN": -0.97, "HSE06": -1.14, "DD-PBE0": -1.48, "HISS": -1.6, "HSE06, relaxed": -1.15}, {"member": "cell 6, site 133", "r²SCAN": -1.34, "HSE06": -1.44, "DD-PBE0": -1.79, "HISS": -1.87, "HSE06, relaxed": -1.46}, {"member": "cell 7, site 106", "r²SCAN": -0.97, "HSE06": -1.13, "DD-PBE0": -1.47, "HISS": -1.62}, {"member": "cell 8, site 87", "r²SCAN": -1.04, "HSE06": -1.14, "DD-PBE0": -1.48, "HISS": -1.59, "HSE06, relaxed": -1.14}], "agreement": {"margin": 0.05, "all methods": {"on_each_member's_sign": {"agree": 8, "disagree": 0}, "on_each_pair's_order": {"agree": 20, "disagree": 0, "too_close_to_tell": 8}}, "HSE06 against r²SCAN": {"on_each_member's_sign": {"agree": 8, "disagree": 0}, "on_each_pair's_order": {"agree": 22, "disagree": 0, "too_close_to_tell": 6}, "mean_difference": -0.122, "mean_absolute_difference_as_percent_of_the_mean_size": 10.7, "mean_absolute_difference_in_changes_between_members_as_percent_of_their_mean_size": 23.6}, "DD-PBE0 against r²SCAN": {"on_each_member's_sign": {"agree": 8, "disagree": 0}, "on_each_pair's_order": {"agree": 22, "disagree": 0, "too_close_to_tell": 6}, "mean_difference": -0.465, "mean_absolute_difference_as_percent_of_the_mean_size": 40.7, "mean_absolute_difference_in_changes_between_members_as_percent_of_their_mean_size": 22.0}, "HISS against r²SCAN": {"on_each_member's_sign": {"agree": 8, "disagree": 0}, "on_each_pair's_order": {"agree": 21, "disagree": 0, "too_close_to_tell": 7}, "mean_difference": -0.575, "mean_absolute_difference_as_percent_of_the_mean_size": 50.4, "mean_absolute_difference_in_changes_between_members_as_percent_of_their_mean_size": 35.1}, "HSE06, relaxed against r²SCAN": {"on_each_member's_sign": {"agree": 7, "disagree": 0}, "on_each_pair's_order": {"agree": 16, "disagree": 0, "too_close_to_tell": 5}, "mean_difference": -0.143, "mean_absolute_difference_as_percent_of_the_mean_size": 12.3, "mean_absolute_difference_in_changes_between_members_as_percent_of_their_mean_size": 25.8}}}, {"quantity": "the level (+2/+1) from the conduction edge, in eV", "methods_and_checks": ["Plane-wave PAW DFT in our DFT code, in periodic amorphous cells of about 72 metal atoms that a learned potential quenched and r²SCAN relaxed. r²SCAN found the structures, and the hybrids are single points there. DD-PBE0 has 1/ε∞ of exact exchange, and HISS is a double range-separated hybrid. Each site is an O that was chosen for having the largest share of its cell's highest filled level in r²SCAN. \"HSE06, relaxed\" is no single point, but has each structure converged again in HSE06. At each charge DFT relaxed starting structures about the site. Where a first round of those gave a form of the wanted sort, with an even number of electrons, a learned potential proposed more. The lowest form of that sort was taken, which needn't be the lowest in the cell. Where hops were searched, it then settled, step by step, into any lower minimum that it reaches with its charge kept, either over less than 0.2 eV or, if that minimum is no hop away, by a way no higher than its lowest hop. The film wasn't annealed about it. No atom comes or goes, and charge 0 is the perfect film. At +2 two O are bonded, as a peroxide. The first starts lay within about 3.5 Å of the chosen O, and were followed wherever they relaxed to. At +1 one hole is trapped, within 4.2 Å of the chosen O, and may lie on other atoms. A single hole counts as trapped if two atoms have at least 0.45 of its spin in r²SCAN, by Hirshfeld's moments. r²SCAN tends to spread a hole, and to distort the film too little about it. It may find none where a hybrid would, and the hybrids' single points may bind one too weakly. That, or a missed form, would make the correlation energy U too low. So a hole was also relaxed in HSE06 directly, with the metals pushed back from one O near the defect, and the spin set there. It began from r²SCAN's lowest minimum, or from the form with no hole, and r²SCAN's starts may include its result. In \"HSE06, relaxed\", levels and comparisons between sites take the lower of the two forms, unless that hole went over 4.2 Å away. Where it's over 0.1 eV the lower, those comparisons leave out the other methods' values that involve this charge, as a film's means always do. They leave out those values in every method where HSE06's hole didn't stay at the defect, and r²SCAN's lies over 0.2 eV above one that spread or went elsewhere. A formation energy has the Fermi level at the same method's conduction edge and has Kumagai and Oba's correction for a charge's images. A level (q/q′) is the Fermi level at which those charges' lowest forms tie. Unless they say otherwise, levels are counted from the same method's conduction edge in the perfect cell, with its atoms at rest, so a positive one is in the band. The valence edge is that cell's highest filled level, and a level under it means that the holes would rather be in the band. Two charges' forms may lie at different places, and what is calculated from both then includes the energy of that move. A site that has no such form, as one that traps nothing, has no value. At 30 sites of ten such defects in three compositions, r²SCAN's search was repeated with up to twice the starts and other random shakes. Of their 55 forms, 51 kept their energy within 0.05 eV. The other four differed by 0.3 to 0.5 eV (20 to 35% of r²SCAN's mean gap), two each way, so a search can miss a lower form. In cells four times as large, relaxed again in r²SCAN at the lower cutoff and with no new search, 55 formation energies moved by 0.13 eV, and 39 levels by 0.12 (root mean squares; both about 9% of that gap). Those of charged added O, of two holes and of two trapped electrons moved by up to 0.5. One lone hole spread further there. At the same structures, 16 r²SCAN levels differed in VASP by 0.04 eV, and 47 formation energies by 0.08 (root mean squares; 3 and 6% of that gap). From each method's conduction edge, 27 two-electron levels of added O, and of N, F or Cl in an O's place, lay on average 0.60 eV higher in r²SCAN than in the RPA with G₀W₀'s edge, and 0.42 higher in HSE06 (20 and 14% of G₀W₀'s gap). DD-PBE0's and HISS's differed from the RPA's by 2 and 4% of it (root mean squares). No energy or level of this defect in an amorphous film was compared with a measurement, so those and their trends with composition are unchecked. We found no sound measured energy of a peroxide of In, Ga or Zn. In crystals, the enthalpies of making Li₂O₂, SrO₂ and BaO₂ from their metals' oxides and O₂ were compared with measured ones, at 298 K and with r²SCAN's harmonic modes. HSE06's were too high by 0.29 eV for each added O (a root mean square; 49% of their size), which misses our bar of 0.2 eV, DD-PBE0's by 49%, HISS's by 41% and r²SCAN's by 27%. HSE06's changes between metals were off by 17% of the measured changes, within our bar of 50%. In crystalline β-Ga₂O₃ a spin resonance is put down to a hole that traps itself on one O, though that is disputed. r²SCAN's search found none there, which is a miss. HSE06's direct relaxation was added after that, and so doesn't count, but traps one, with its level 0.14 eV (3% of the gap) over the valence edge. HSE06's gap of amorphous InGaZnO₄ is 21% under measured ones, and DD-PBE0's and HISS's are 8 to 9% over."], "members": [{"member": "cell 1, site 169", "r²SCAN": -0.87, "HSE06": -0.82, "DD-PBE0": -1.15, "HISS": -1.22, "HSE06, relaxed": -0.85}, {"member": "cell 2, site 172", "r²SCAN": -1.18, "HSE06": -0.91, "DD-PBE0": -1.24, "HISS": -1.19, "HSE06, relaxed": -0.94}, {"member": "cell 3, site 151", "r²SCAN": -1.1, "HSE06": -1.08, "DD-PBE0": -1.43, "HISS": -1.57, "HSE06, relaxed": -1.09}, {"member": "cell 4, site 146", "note": "Its charges' forms lie 2.1 Å apart.", "r²SCAN": -1.03, "HSE06": -0.88, "DD-PBE0": -1.22, "HISS": -1.22, "HSE06, relaxed": -0.94}, {"member": "cell 5, site 155", "note": "Its defect led to a lower form of the cell.", "r²SCAN": -0.75, "HSE06": -0.75, "DD-PBE0": -1.09, "HISS": -1.18, "HSE06, relaxed": -0.77}, {"member": "cell 6, site 133", "note": "Its charges' forms lie 2.3 Å apart.", "r²SCAN": -1.31, "HSE06": -1.15, "DD-PBE0": -1.49, "HISS": -1.51, "HSE06, relaxed": -1.16}, {"member": "cell 7, site 106", "note": "Its charges' forms lie 3.0 Å apart.", "r²SCAN": -0.64, "HSE06": -0.55, "DD-PBE0": -0.89, "HISS": -0.91}, {"member": "cell 8, site 87", "r²SCAN": -0.87, "HSE06": -0.78, "DD-PBE0": -1.12, "HISS": -1.24, "HSE06, relaxed": -0.75}], "agreement": {"margin": 0.05, "all methods": {"on_each_member's_sign": {"agree": 8, "disagree": 0}, "on_each_pair's_order": {"agree": 16, "disagree": 2, "too_close_to_tell": 10}}, "HSE06 against r²SCAN": {"on_each_member's_sign": {"agree": 8, "disagree": 0}, "on_each_pair's_order": {"agree": 24, "disagree": 1, "too_close_to_tell": 3}, "mean_difference": 0.104, "mean_absolute_difference_as_percent_of_the_mean_size": 10.7, "mean_absolute_difference_in_changes_between_members_as_percent_of_their_mean_size": 37.6}, "DD-PBE0 against r²SCAN": {"on_each_member's_sign": {"agree": 8, "disagree": 0}, "on_each_pair's_order": {"agree": 24, "disagree": 1, "too_close_to_tell": 3}, "mean_difference": -0.235, "mean_absolute_difference_as_percent_of_the_mean_size": 24.3, "mean_absolute_difference_in_changes_between_members_as_percent_of_their_mean_size": 38.8}, "HISS against r²SCAN": {"on_each_member's_sign": {"agree": 8, "disagree": 0}, "on_each_pair's_order": {"agree": 17, "disagree": 2, "too_close_to_tell": 9}, "mean_difference": -0.286, "mean_absolute_difference_as_percent_of_the_mean_size": 29.5, "mean_absolute_difference_in_changes_between_members_as_percent_of_their_mean_size": 65.1}, "HSE06, relaxed against r²SCAN": {"on_each_member's_sign": {"agree": 7, "disagree": 0}, "on_each_pair's_order": {"agree": 17, "disagree": 1, "too_close_to_tell": 3}, "mean_difference": 0.0871, "mean_absolute_difference_as_percent_of_the_mean_size": 9.1, "mean_absolute_difference_in_changes_between_members_as_percent_of_their_mean_size": 45.8}}}, {"quantity": "the level (+1/0) from the conduction edge, in eV", "methods_and_checks": ["Plane-wave PAW DFT in our DFT code, in periodic amorphous cells of about 72 metal atoms that a learned potential quenched and r²SCAN relaxed. r²SCAN found the structures, and the hybrids are single points there. DD-PBE0 has 1/ε∞ of exact exchange, and HISS is a double range-separated hybrid. Each site is an O that was chosen for having the largest share of its cell's highest filled level in r²SCAN. \"HSE06, relaxed\" is no single point, but has each structure converged again in HSE06. At each charge DFT relaxed starting structures about the site. Where a first round of those gave a form of the wanted sort, with an even number of electrons, a learned potential proposed more. The lowest form of that sort was taken, which needn't be the lowest in the cell. Where hops were searched, it then settled, step by step, into any lower minimum that it reaches with its charge kept, either over less than 0.2 eV or, if that minimum is no hop away, by a way no higher than its lowest hop. The film wasn't annealed about it. No atom comes or goes, and charge 0 is the perfect film. At +2 two O are bonded, as a peroxide. The first starts lay within about 3.5 Å of the chosen O, and were followed wherever they relaxed to. At +1 one hole is trapped, within 4.2 Å of the chosen O, and may lie on other atoms. A single hole counts as trapped if two atoms have at least 0.45 of its spin in r²SCAN, by Hirshfeld's moments. r²SCAN tends to spread a hole, and to distort the film too little about it. It may find none where a hybrid would, and the hybrids' single points may bind one too weakly. That, or a missed form, would make the correlation energy U too low. So a hole was also relaxed in HSE06 directly, with the metals pushed back from one O near the defect, and the spin set there. It began from r²SCAN's lowest minimum, or from the form with no hole, and r²SCAN's starts may include its result. In \"HSE06, relaxed\", levels and comparisons between sites take the lower of the two forms, unless that hole went over 4.2 Å away. Where it's over 0.1 eV the lower, those comparisons leave out the other methods' values that involve this charge, as a film's means always do. They leave out those values in every method where HSE06's hole didn't stay at the defect, and r²SCAN's lies over 0.2 eV above one that spread or went elsewhere. A formation energy has the Fermi level at the same method's conduction edge and has Kumagai and Oba's correction for a charge's images. A level (q/q′) is the Fermi level at which those charges' lowest forms tie. Unless they say otherwise, levels are counted from the same method's conduction edge in the perfect cell, with its atoms at rest, so a positive one is in the band. The valence edge is that cell's highest filled level, and a level under it means that the holes would rather be in the band. Two charges' forms may lie at different places, and what is calculated from both then includes the energy of that move. A site that has no such form, as one that traps nothing, has no value. At 30 sites of ten such defects in three compositions, r²SCAN's search was repeated with up to twice the starts and other random shakes. Of their 55 forms, 51 kept their energy within 0.05 eV. The other four differed by 0.3 to 0.5 eV (20 to 35% of r²SCAN's mean gap), two each way, so a search can miss a lower form. In cells four times as large, relaxed again in r²SCAN at the lower cutoff and with no new search, 55 formation energies moved by 0.13 eV, and 39 levels by 0.12 (root mean squares; both about 9% of that gap). Those of charged added O, of two holes and of two trapped electrons moved by up to 0.5. One lone hole spread further there. At the same structures, 16 r²SCAN levels differed in VASP by 0.04 eV, and 47 formation energies by 0.08 (root mean squares; 3 and 6% of that gap). From each method's conduction edge, 27 two-electron levels of added O, and of N, F or Cl in an O's place, lay on average 0.60 eV higher in r²SCAN than in the RPA with G₀W₀'s edge, and 0.42 higher in HSE06 (20 and 14% of G₀W₀'s gap). DD-PBE0's and HISS's differed from the RPA's by 2 and 4% of it (root mean squares). No energy or level of this defect in an amorphous film was compared with a measurement, so those and their trends with composition are unchecked. We found no sound measured energy of a peroxide of In, Ga or Zn. In crystals, the enthalpies of making Li₂O₂, SrO₂ and BaO₂ from their metals' oxides and O₂ were compared with measured ones, at 298 K and with r²SCAN's harmonic modes. HSE06's were too high by 0.29 eV for each added O (a root mean square; 49% of their size), which misses our bar of 0.2 eV, DD-PBE0's by 49%, HISS's by 41% and r²SCAN's by 27%. HSE06's changes between metals were off by 17% of the measured changes, within our bar of 50%. In crystalline β-Ga₂O₃ a spin resonance is put down to a hole that traps itself on one O, though that is disputed. r²SCAN's search found none there, which is a miss. HSE06's direct relaxation was added after that, and so doesn't count, but traps one, with its level 0.14 eV (3% of the gap) over the valence edge. HSE06's gap of amorphous InGaZnO₄ is 21% under measured ones, and DD-PBE0's and HISS's are 8 to 9% over."], "members": [{"member": "cell 1, site 169", "r²SCAN": -1.3, "HSE06": -1.65, "DD-PBE0": -1.99, "HISS": -2.15, "HSE06, relaxed": -1.7}, {"member": "cell 2, site 172", "r²SCAN": -1.48, "HSE06": -1.9, "DD-PBE0": -2.25, "HISS": -2.52, "HSE06, relaxed": -1.94}, {"member": "cell 3, site 151", "r²SCAN": -1.28, "HSE06": -1.56, "DD-PBE0": -1.9, "HISS": -2.0, "HSE06, relaxed": -1.57}, {"member": "cell 4, site 146", "r²SCAN": -1.39, "HSE06": -1.74, "DD-PBE0": -2.09, "HISS": -2.22, "HSE06, relaxed": -1.78}, {"member": "cell 5, site 155", "note": "Its defect led to a lower form of the cell.", "r²SCAN": -1.19, "HSE06": -1.52, "DD-PBE0": -1.87, "HISS": -2.03, "HSE06, relaxed": -1.53}, {"member": "cell 6, site 133", "r²SCAN": -1.38, "HSE06": -1.73, "DD-PBE0": -2.08, "HISS": -2.23, "HSE06, relaxed": -1.75}, {"member": "cell 7, site 106", "r²SCAN": -1.3, "HSE06": -1.7, "DD-PBE0": -2.05, "HISS": -2.33, "HSE06, relaxed": -1.71}, {"member": "cell 8, site 87", "r²SCAN": -1.21, "HSE06": -1.51, "DD-PBE0": -1.85, "HISS": -1.95, "HSE06, relaxed": -1.52}], "agreement": {"margin": 0.05, "all methods": {"on_each_member's_sign": {"agree": 8, "disagree": 0}, "on_each_pair's_order": {"agree": 18, "disagree": 2, "too_close_to_tell": 8}}, "HSE06 against r²SCAN": {"on_each_member's_sign": {"agree": 8, "disagree": 0}, "on_each_pair's_order": {"agree": 19, "disagree": 0, "too_close_to_tell": 9}, "mean_difference": -0.348, "mean_absolute_difference_as_percent_of_the_mean_size": 26.4, "mean_absolute_difference_in_changes_between_members_as_percent_of_their_mean_size": 47.7}, "DD-PBE0 against r²SCAN": {"on_each_member's_sign": {"agree": 8, "disagree": 0}, "on_each_pair's_order": {"agree": 19, "disagree": 0, "too_close_to_tell": 9}, "mean_difference": -0.694, "mean_absolute_difference_as_percent_of_the_mean_size": 52.7, "mean_absolute_difference_in_changes_between_members_as_percent_of_their_mean_size": 51.7}, "HISS against r²SCAN": {"on_each_member's_sign": {"agree": 8, "disagree": 0}, "on_each_pair's_order": {"agree": 19, "disagree": 2, "too_close_to_tell": 7}, "mean_difference": -0.863, "mean_absolute_difference_as_percent_of_the_mean_size": 65.5, "mean_absolute_difference_in_changes_between_members_as_percent_of_their_mean_size": 116.4}, "HSE06, relaxed against r²SCAN": {"on_each_member's_sign": {"agree": 8, "disagree": 0}, "on_each_pair's_order": {"agree": 19, "disagree": 0, "too_close_to_tell": 9}, "mean_difference": -0.371, "mean_absolute_difference_as_percent_of_the_mean_size": 28.2, "mean_absolute_difference_in_changes_between_members_as_percent_of_their_mean_size": 58.5}}}, {"quantity": "the level (+2/0) over the valence edge, in eV", "methods_and_checks": ["Plane-wave PAW DFT in our DFT code, in periodic amorphous cells of about 72 metal atoms that a learned potential quenched and r²SCAN relaxed. r²SCAN found the structures, and the hybrids are single points there. DD-PBE0 has 1/ε∞ of exact exchange, and HISS is a double range-separated hybrid. Each site is an O that was chosen for having the largest share of its cell's highest filled level in r²SCAN. \"HSE06, relaxed\" is no single point, but has each structure converged again in HSE06. At each charge DFT relaxed starting structures about the site. Where a first round of those gave a form of the wanted sort, with an even number of electrons, a learned potential proposed more. The lowest form of that sort was taken, which needn't be the lowest in the cell. Where hops were searched, it then settled, step by step, into any lower minimum that it reaches with its charge kept, either over less than 0.2 eV or, if that minimum is no hop away, by a way no higher than its lowest hop. The film wasn't annealed about it. No atom comes or goes, and charge 0 is the perfect film. At +2 two O are bonded, as a peroxide. The first starts lay within about 3.5 Å of the chosen O, and were followed wherever they relaxed to. At +1 one hole is trapped, within 4.2 Å of the chosen O, and may lie on other atoms. A single hole counts as trapped if two atoms have at least 0.45 of its spin in r²SCAN, by Hirshfeld's moments. r²SCAN tends to spread a hole, and to distort the film too little about it. It may find none where a hybrid would, and the hybrids' single points may bind one too weakly. That, or a missed form, would make the correlation energy U too low. So a hole was also relaxed in HSE06 directly, with the metals pushed back from one O near the defect, and the spin set there. It began from r²SCAN's lowest minimum, or from the form with no hole, and r²SCAN's starts may include its result. In \"HSE06, relaxed\", levels and comparisons between sites take the lower of the two forms, unless that hole went over 4.2 Å away. Where it's over 0.1 eV the lower, those comparisons leave out the other methods' values that involve this charge, as a film's means always do. They leave out those values in every method where HSE06's hole didn't stay at the defect, and r²SCAN's lies over 0.2 eV above one that spread or went elsewhere. A formation energy has the Fermi level at the same method's conduction edge and has Kumagai and Oba's correction for a charge's images. A level (q/q′) is the Fermi level at which those charges' lowest forms tie. Unless they say otherwise, levels are counted from the same method's conduction edge in the perfect cell, with its atoms at rest, so a positive one is in the band. The valence edge is that cell's highest filled level, and a level under it means that the holes would rather be in the band. Two charges' forms may lie at different places, and what is calculated from both then includes the energy of that move. A site that has no such form, as one that traps nothing, has no value. At 30 sites of ten such defects in three compositions, r²SCAN's search was repeated with up to twice the starts and other random shakes. Of their 55 forms, 51 kept their energy within 0.05 eV. The other four differed by 0.3 to 0.5 eV (20 to 35% of r²SCAN's mean gap), two each way, so a search can miss a lower form. In cells four times as large, relaxed again in r²SCAN at the lower cutoff and with no new search, 55 formation energies moved by 0.13 eV, and 39 levels by 0.12 (root mean squares; both about 9% of that gap). Those of charged added O, of two holes and of two trapped electrons moved by up to 0.5. One lone hole spread further there. At the same structures, 16 r²SCAN levels differed in VASP by 0.04 eV, and 47 formation energies by 0.08 (root mean squares; 3 and 6% of that gap). From each method's conduction edge, 27 two-electron levels of added O, and of N, F or Cl in an O's place, lay on average 0.60 eV higher in r²SCAN than in the RPA with G₀W₀'s edge, and 0.42 higher in HSE06 (20 and 14% of G₀W₀'s gap). DD-PBE0's and HISS's differed from the RPA's by 2 and 4% of it (root mean squares). No energy or level of this defect in an amorphous film was compared with a measurement, so those and their trends with composition are unchecked. We found no sound measured energy of a peroxide of In, Ga or Zn. In crystals, the enthalpies of making Li₂O₂, SrO₂ and BaO₂ from their metals' oxides and O₂ were compared with measured ones, at 298 K and with r²SCAN's harmonic modes. HSE06's were too high by 0.29 eV for each added O (a root mean square; 49% of their size), which misses our bar of 0.2 eV, DD-PBE0's by 49%, HISS's by 41% and r²SCAN's by 27%. HSE06's changes between metals were off by 17% of the measured changes, within our bar of 50%. In crystalline β-Ga₂O₃ a spin resonance is put down to a hole that traps itself on one O, though that is disputed. r²SCAN's search found none there, which is a miss. HSE06's direct relaxation was added after that, and so doesn't count, but traps one, with its level 0.14 eV (3% of the gap) over the valence edge. HSE06's gap of amorphous InGaZnO₄ is 21% under measured ones, and DD-PBE0's and HISS's are 8 to 9% over."], "members": [{"member": "cell 1, site 169", "r²SCAN": 0.36, "HSE06": 1.21, "DD-PBE0": 1.64, "HISS": 1.71, "HSE06, relaxed": 1.27}, {"member": "cell 2, site 172", "r²SCAN": 0.21, "HSE06": 1.13, "DD-PBE0": 1.56, "HISS": 1.64, "HSE06, relaxed": 1.14}, {"member": "cell 3, site 151", "r²SCAN": 0.18, "HSE06": 1.07, "DD-PBE0": 1.51, "HISS": 1.58, "HSE06, relaxed": 1.11}, {"member": "cell 4, site 146", "r²SCAN": 0.29, "HSE06": 1.2, "DD-PBE0": 1.64, "HISS": 1.75, "HSE06, relaxed": 1.23}, {"member": "cell 5, site 155", "note": "Its defect led to a lower form of the cell.", "r²SCAN": 0.43, "HSE06": 1.25, "DD-PBE0": 1.68, "HISS": 1.73, "HSE06, relaxed": 1.28}, {"member": "cell 6, site 133", "r²SCAN": 0.2, "HSE06": 1.12, "DD-PBE0": 1.56, "HISS": 1.65, "HSE06, relaxed": 1.17}, {"member": "cell 7, site 106", "r²SCAN": 0.41, "HSE06": 1.25, "DD-PBE0": 1.68, "HISS": 1.68}, {"member": "cell 8, site 87", "r²SCAN": 0.32, "HSE06": 1.18, "DD-PBE0": 1.62, "HISS": 1.7, "HSE06, relaxed": 1.23}], "agreement": {"margin": 0.05, "all methods": {"on_each_member's_sign": {"agree": 8, "disagree": 0}, "on_each_pair's_order": {"agree": 11, "disagree": 1, "too_close_to_tell": 16}}, "HSE06 against r²SCAN": {"on_each_member's_sign": {"agree": 8, "disagree": 0}, "on_each_pair's_order": {"agree": 16, "disagree": 0, "too_close_to_tell": 12}, "mean_difference": 0.876, "mean_absolute_difference_as_percent_of_the_mean_size": 292.1, "mean_absolute_difference_in_changes_between_members_as_percent_of_their_mean_size": 39.9}, "DD-PBE0 against r²SCAN": {"on_each_member's_sign": {"agree": 8, "disagree": 0}, "on_each_pair's_order": {"agree": 17, "disagree": 0, "too_close_to_tell": 11}, "mean_difference": 1.31, "mean_absolute_difference_as_percent_of_the_mean_size": 437.1, "mean_absolute_difference_in_changes_between_members_as_percent_of_their_mean_size": 43.0}, "HISS against r²SCAN": {"on_each_member's_sign": {"agree": 8, "disagree": 0}, "on_each_pair's_order": {"agree": 12, "disagree": 1, "too_close_to_tell": 15}, "mean_difference": 1.38, "mean_absolute_difference_as_percent_of_the_mean_size": 460.0, "mean_absolute_difference_in_changes_between_members_as_percent_of_their_mean_size": 71.3}, "HSE06, relaxed against r²SCAN": {"on_each_member's_sign": {"agree": 7, "disagree": 0}, "on_each_pair's_order": {"agree": 12, "disagree": 0, "too_close_to_tell": 9}, "mean_difference": 0.92, "mean_absolute_difference_as_percent_of_the_mean_size": 323.6, "mean_absolute_difference_in_changes_between_members_as_percent_of_their_mean_size": 37.3}}}, {"quantity": "the level (+2/+1) over the valence edge, in eV", "methods_and_checks": ["Plane-wave PAW DFT in our DFT code, in periodic amorphous cells of about 72 metal atoms that a learned potential quenched and r²SCAN relaxed. r²SCAN found the structures, and the hybrids are single points there. DD-PBE0 has 1/ε∞ of exact exchange, and HISS is a double range-separated hybrid. Each site is an O that was chosen for having the largest share of its cell's highest filled level in r²SCAN. \"HSE06, relaxed\" is no single point, but has each structure converged again in HSE06. At each charge DFT relaxed starting structures about the site. Where a first round of those gave a form of the wanted sort, with an even number of electrons, a learned potential proposed more. The lowest form of that sort was taken, which needn't be the lowest in the cell. Where hops were searched, it then settled, step by step, into any lower minimum that it reaches with its charge kept, either over less than 0.2 eV or, if that minimum is no hop away, by a way no higher than its lowest hop. The film wasn't annealed about it. No atom comes or goes, and charge 0 is the perfect film. At +2 two O are bonded, as a peroxide. The first starts lay within about 3.5 Å of the chosen O, and were followed wherever they relaxed to. At +1 one hole is trapped, within 4.2 Å of the chosen O, and may lie on other atoms. A single hole counts as trapped if two atoms have at least 0.45 of its spin in r²SCAN, by Hirshfeld's moments. r²SCAN tends to spread a hole, and to distort the film too little about it. It may find none where a hybrid would, and the hybrids' single points may bind one too weakly. That, or a missed form, would make the correlation energy U too low. So a hole was also relaxed in HSE06 directly, with the metals pushed back from one O near the defect, and the spin set there. It began from r²SCAN's lowest minimum, or from the form with no hole, and r²SCAN's starts may include its result. In \"HSE06, relaxed\", levels and comparisons between sites take the lower of the two forms, unless that hole went over 4.2 Å away. Where it's over 0.1 eV the lower, those comparisons leave out the other methods' values that involve this charge, as a film's means always do. They leave out those values in every method where HSE06's hole didn't stay at the defect, and r²SCAN's lies over 0.2 eV above one that spread or went elsewhere. A formation energy has the Fermi level at the same method's conduction edge and has Kumagai and Oba's correction for a charge's images. A level (q/q′) is the Fermi level at which those charges' lowest forms tie. Unless they say otherwise, levels are counted from the same method's conduction edge in the perfect cell, with its atoms at rest, so a positive one is in the band. The valence edge is that cell's highest filled level, and a level under it means that the holes would rather be in the band. Two charges' forms may lie at different places, and what is calculated from both then includes the energy of that move. A site that has no such form, as one that traps nothing, has no value. At 30 sites of ten such defects in three compositions, r²SCAN's search was repeated with up to twice the starts and other random shakes. Of their 55 forms, 51 kept their energy within 0.05 eV. The other four differed by 0.3 to 0.5 eV (20 to 35% of r²SCAN's mean gap), two each way, so a search can miss a lower form. In cells four times as large, relaxed again in r²SCAN at the lower cutoff and with no new search, 55 formation energies moved by 0.13 eV, and 39 levels by 0.12 (root mean squares; both about 9% of that gap). Those of charged added O, of two holes and of two trapped electrons moved by up to 0.5. One lone hole spread further there. At the same structures, 16 r²SCAN levels differed in VASP by 0.04 eV, and 47 formation energies by 0.08 (root mean squares; 3 and 6% of that gap). From each method's conduction edge, 27 two-electron levels of added O, and of N, F or Cl in an O's place, lay on average 0.60 eV higher in r²SCAN than in the RPA with G₀W₀'s edge, and 0.42 higher in HSE06 (20 and 14% of G₀W₀'s gap). DD-PBE0's and HISS's differed from the RPA's by 2 and 4% of it (root mean squares). No energy or level of this defect in an amorphous film was compared with a measurement, so those and their trends with composition are unchecked. We found no sound measured energy of a peroxide of In, Ga or Zn. In crystals, the enthalpies of making Li₂O₂, SrO₂ and BaO₂ from their metals' oxides and O₂ were compared with measured ones, at 298 K and with r²SCAN's harmonic modes. HSE06's were too high by 0.29 eV for each added O (a root mean square; 49% of their size), which misses our bar of 0.2 eV, DD-PBE0's by 49%, HISS's by 41% and r²SCAN's by 27%. HSE06's changes between metals were off by 17% of the measured changes, within our bar of 50%. In crystalline β-Ga₂O₃ a spin resonance is put down to a hole that traps itself on one O, though that is disputed. r²SCAN's search found none there, which is a miss. HSE06's direct relaxation was added after that, and so doesn't count, but traps one, with its level 0.14 eV (3% of the gap) over the valence edge. HSE06's gap of amorphous InGaZnO₄ is 21% under measured ones, and DD-PBE0's and HISS's are 8 to 9% over."], "members": [{"member": "cell 1, site 169", "r²SCAN": 0.57, "HSE06": 1.62, "DD-PBE0": 2.06, "HISS": 2.18, "HSE06, relaxed": 1.7}, {"member": "cell 2, site 172", "r²SCAN": 0.36, "HSE06": 1.62, "DD-PBE0": 2.07, "HISS": 2.3, "HSE06, relaxed": 1.65}, {"member": "cell 3, site 151", "r²SCAN": 0.27, "HSE06": 1.31, "DD-PBE0": 1.74, "HISS": 1.8, "HSE06, relaxed": 1.35}, {"member": "cell 4, site 146", "note": "Its charges' forms lie 2.1 Å apart.", "r²SCAN": 0.47, "HSE06": 1.63, "DD-PBE0": 2.07, "HISS": 2.25, "HSE06, relaxed": 1.65}, {"member": "cell 5, site 155", "note": "Its defect led to a lower form of the cell.", "r²SCAN": 0.65, "HSE06": 1.63, "DD-PBE0": 2.07, "HISS": 2.15, "HSE06, relaxed": 1.66}, {"member": "cell 6, site 133", "note": "Its charges' forms lie 2.3 Å apart.", "r²SCAN": 0.24, "HSE06": 1.41, "DD-PBE0": 1.85, "HISS": 2.01, "HSE06, relaxed": 1.46}, {"member": "cell 7, site 106", "note": "Its charges' forms lie 3.0 Å apart.", "r²SCAN": 0.74, "HSE06": 1.82, "DD-PBE0": 2.26, "HISS": 2.39}, {"member": "cell 8, site 87", "r²SCAN": 0.49, "HSE06": 1.54, "DD-PBE0": 1.98, "HISS": 2.06, "HSE06, relaxed": 1.61}], "agreement": {"margin": 0.05, "all methods": {"on_each_member's_sign": {"agree": 8, "disagree": 0}, "on_each_pair's_order": {"agree": 17, "disagree": 5, "too_close_to_tell": 6}}, "HSE06 against r²SCAN": {"on_each_member's_sign": {"agree": 8, "disagree": 0}, "on_each_pair's_order": {"agree": 19, "disagree": 1, "too_close_to_tell": 8}, "mean_difference": 1.1, "mean_absolute_difference_as_percent_of_the_mean_size": 231.9, "mean_absolute_difference_in_changes_between_members_as_percent_of_their_mean_size": 49.1}, "DD-PBE0 against r²SCAN": {"on_each_member's_sign": {"agree": 8, "disagree": 0}, "on_each_pair's_order": {"agree": 19, "disagree": 1, "too_close_to_tell": 8}, "mean_difference": 1.54, "mean_absolute_difference_as_percent_of_the_mean_size": 324.8, "mean_absolute_difference_in_changes_between_members_as_percent_of_their_mean_size": 51.1}, "HISS against r²SCAN": {"on_each_member's_sign": {"agree": 8, "disagree": 0}, "on_each_pair's_order": {"agree": 18, "disagree": 5, "too_close_to_tell": 5}, "mean_difference": 1.67, "mean_absolute_difference_as_percent_of_the_mean_size": 352.2, "mean_absolute_difference_in_changes_between_members_as_percent_of_their_mean_size": 82.1}, "HSE06, relaxed against r²SCAN": {"on_each_member's_sign": {"agree": 7, "disagree": 0}, "on_each_pair's_order": {"agree": 11, "disagree": 0, "too_close_to_tell": 10}, "mean_difference": 1.15, "mean_absolute_difference_as_percent_of_the_mean_size": 263.3, "mean_absolute_difference_in_changes_between_members_as_percent_of_their_mean_size": 60.2}}}, {"quantity": "the level (+1/0) over the valence edge, in eV", "methods_and_checks": ["Plane-wave PAW DFT in our DFT code, in periodic amorphous cells of about 72 metal atoms that a learned potential quenched and r²SCAN relaxed. r²SCAN found the structures, and the hybrids are single points there. DD-PBE0 has 1/ε∞ of exact exchange, and HISS is a double range-separated hybrid. Each site is an O that was chosen for having the largest share of its cell's highest filled level in r²SCAN. \"HSE06, relaxed\" is no single point, but has each structure converged again in HSE06. At each charge DFT relaxed starting structures about the site. Where a first round of those gave a form of the wanted sort, with an even number of electrons, a learned potential proposed more. The lowest form of that sort was taken, which needn't be the lowest in the cell. Where hops were searched, it then settled, step by step, into any lower minimum that it reaches with its charge kept, either over less than 0.2 eV or, if that minimum is no hop away, by a way no higher than its lowest hop. The film wasn't annealed about it. No atom comes or goes, and charge 0 is the perfect film. At +2 two O are bonded, as a peroxide. The first starts lay within about 3.5 Å of the chosen O, and were followed wherever they relaxed to. At +1 one hole is trapped, within 4.2 Å of the chosen O, and may lie on other atoms. A single hole counts as trapped if two atoms have at least 0.45 of its spin in r²SCAN, by Hirshfeld's moments. r²SCAN tends to spread a hole, and to distort the film too little about it. It may find none where a hybrid would, and the hybrids' single points may bind one too weakly. That, or a missed form, would make the correlation energy U too low. So a hole was also relaxed in HSE06 directly, with the metals pushed back from one O near the defect, and the spin set there. It began from r²SCAN's lowest minimum, or from the form with no hole, and r²SCAN's starts may include its result. In \"HSE06, relaxed\", levels and comparisons between sites take the lower of the two forms, unless that hole went over 4.2 Å away. Where it's over 0.1 eV the lower, those comparisons leave out the other methods' values that involve this charge, as a film's means always do. They leave out those values in every method where HSE06's hole didn't stay at the defect, and r²SCAN's lies over 0.2 eV above one that spread or went elsewhere. A formation energy has the Fermi level at the same method's conduction edge and has Kumagai and Oba's correction for a charge's images. A level (q/q′) is the Fermi level at which those charges' lowest forms tie. Unless they say otherwise, levels are counted from the same method's conduction edge in the perfect cell, with its atoms at rest, so a positive one is in the band. The valence edge is that cell's highest filled level, and a level under it means that the holes would rather be in the band. Two charges' forms may lie at different places, and what is calculated from both then includes the energy of that move. A site that has no such form, as one that traps nothing, has no value. At 30 sites of ten such defects in three compositions, r²SCAN's search was repeated with up to twice the starts and other random shakes. Of their 55 forms, 51 kept their energy within 0.05 eV. The other four differed by 0.3 to 0.5 eV (20 to 35% of r²SCAN's mean gap), two each way, so a search can miss a lower form. In cells four times as large, relaxed again in r²SCAN at the lower cutoff and with no new search, 55 formation energies moved by 0.13 eV, and 39 levels by 0.12 (root mean squares; both about 9% of that gap). Those of charged added O, of two holes and of two trapped electrons moved by up to 0.5. One lone hole spread further there. At the same structures, 16 r²SCAN levels differed in VASP by 0.04 eV, and 47 formation energies by 0.08 (root mean squares; 3 and 6% of that gap). From each method's conduction edge, 27 two-electron levels of added O, and of N, F or Cl in an O's place, lay on average 0.60 eV higher in r²SCAN than in the RPA with G₀W₀'s edge, and 0.42 higher in HSE06 (20 and 14% of G₀W₀'s gap). DD-PBE0's and HISS's differed from the RPA's by 2 and 4% of it (root mean squares). No energy or level of this defect in an amorphous film was compared with a measurement, so those and their trends with composition are unchecked. We found no sound measured energy of a peroxide of In, Ga or Zn. In crystals, the enthalpies of making Li₂O₂, SrO₂ and BaO₂ from their metals' oxides and O₂ were compared with measured ones, at 298 K and with r²SCAN's harmonic modes. HSE06's were too high by 0.29 eV for each added O (a root mean square; 49% of their size), which misses our bar of 0.2 eV, DD-PBE0's by 49%, HISS's by 41% and r²SCAN's by 27%. HSE06's changes between metals were off by 17% of the measured changes, within our bar of 50%. In crystalline β-Ga₂O₃ a spin resonance is put down to a hole that traps itself on one O, though that is disputed. r²SCAN's search found none there, which is a miss. HSE06's direct relaxation was added after that, and so doesn't count, but traps one, with its level 0.14 eV (3% of the gap) over the valence edge. HSE06's gap of amorphous InGaZnO₄ is 21% under measured ones, and DD-PBE0's and HISS's are 8 to 9% over."], "members": [{"member": "cell 1, site 169", "r²SCAN": 0.15, "HSE06": 0.79, "DD-PBE0": 1.22, "HISS": 1.24, "HSE06, relaxed": 0.85}, {"member": "cell 2, site 172", "r²SCAN": 0.06, "HSE06": 0.63, "DD-PBE0": 1.06, "HISS": 0.97, "HSE06, relaxed": 0.64}, {"member": "cell 3, site 151", "r²SCAN": 0.1, "HSE06": 0.83, "DD-PBE0": 1.27, "HISS": 1.37, "HSE06, relaxed": 0.88}, {"member": "cell 4, site 146", "r²SCAN": 0.11, "HSE06": 0.77, "DD-PBE0": 1.21, "HISS": 1.26, "HSE06, relaxed": 0.81}, {"member": "cell 5, site 155", "note": "Its defect led to a lower form of the cell.", "r²SCAN": 0.21, "HSE06": 0.86, "DD-PBE0": 1.29, "HISS": 1.3, "HSE06, relaxed": 0.9}, {"member": "cell 6, site 133", "r²SCAN": 0.17, "HSE06": 0.83, "DD-PBE0": 1.26, "HISS": 1.29, "HSE06, relaxed": 0.87}, {"member": "cell 7, site 106", "r²SCAN": 0.07, "HSE06": 0.68, "DD-PBE0": 1.1, "HISS": 0.98, "HSE06, relaxed": 0.74}, {"member": "cell 8, site 87", "r²SCAN": 0.15, "HSE06": 0.82, "DD-PBE0": 1.26, "HISS": 1.34, "HSE06, relaxed": 0.84}], "agreement": {"margin": 0.05, "all methods": {"on_each_member's_sign": {"agree": 8, "disagree": 0}, "on_each_pair's_order": {"agree": 8, "disagree": 2, "too_close_to_tell": 18}}, "HSE06 against r²SCAN": {"on_each_member's_sign": {"agree": 8, "disagree": 0}, "on_each_pair's_order": {"agree": 11, "disagree": 0, "too_close_to_tell": 17}, "mean_difference": 0.649, "mean_absolute_difference_as_percent_of_the_mean_size": 508.8, "mean_absolute_difference_in_changes_between_members_as_percent_of_their_mean_size": 85.6}, "DD-PBE0 against r²SCAN": {"on_each_member's_sign": {"agree": 8, "disagree": 0}, "on_each_pair's_order": {"agree": 10, "disagree": 0, "too_close_to_tell": 18}, "mean_difference": 1.08, "mean_absolute_difference_as_percent_of_the_mean_size": 848.0, "mean_absolute_difference_in_changes_between_members_as_percent_of_their_mean_size": 97.1}, "HISS against r²SCAN": {"on_each_member's_sign": {"agree": 8, "disagree": 0}, "on_each_pair's_order": {"agree": 9, "disagree": 2, "too_close_to_tell": 17}, "mean_difference": 1.09, "mean_absolute_difference_as_percent_of_the_mean_size": 855.9, "mean_absolute_difference_in_changes_between_members_as_percent_of_their_mean_size": 237.4}, "HSE06, relaxed against r²SCAN": {"on_each_member's_sign": {"agree": 8, "disagree": 0}, "on_each_pair's_order": {"agree": 11, "disagree": 0, "too_close_to_tell": 17}, "mean_difference": 0.689, "mean_absolute_difference_as_percent_of_the_mean_size": 540.2, "mean_absolute_difference_in_changes_between_members_as_percent_of_their_mean_size": 91.4}}}, {"quantity": "the correlation energy U, which is the second electron's level less the first's, in eV", "methods_and_checks": ["Plane-wave PAW DFT in our DFT code, in periodic amorphous cells of about 72 metal atoms that a learned potential quenched and r²SCAN relaxed. r²SCAN found the structures, and the hybrids are single points there. DD-PBE0 has 1/ε∞ of exact exchange, and HISS is a double range-separated hybrid. Each site is an O that was chosen for having the largest share of its cell's highest filled level in r²SCAN. \"HSE06, relaxed\" is no single point, but has each structure converged again in HSE06. At each charge DFT relaxed starting structures about the site. Where a first round of those gave a form of the wanted sort, with an even number of electrons, a learned potential proposed more. The lowest form of that sort was taken, which needn't be the lowest in the cell. Where hops were searched, it then settled, step by step, into any lower minimum that it reaches with its charge kept, either over less than 0.2 eV or, if that minimum is no hop away, by a way no higher than its lowest hop. The film wasn't annealed about it. No atom comes or goes, and charge 0 is the perfect film. At +2 two O are bonded, as a peroxide. The first starts lay within about 3.5 Å of the chosen O, and were followed wherever they relaxed to. At +1 one hole is trapped, within 4.2 Å of the chosen O, and may lie on other atoms. A single hole counts as trapped if two atoms have at least 0.45 of its spin in r²SCAN, by Hirshfeld's moments. r²SCAN tends to spread a hole, and to distort the film too little about it. It may find none where a hybrid would, and the hybrids' single points may bind one too weakly. That, or a missed form, would make the correlation energy U too low. So a hole was also relaxed in HSE06 directly, with the metals pushed back from one O near the defect, and the spin set there. It began from r²SCAN's lowest minimum, or from the form with no hole, and r²SCAN's starts may include its result. In \"HSE06, relaxed\", levels and comparisons between sites take the lower of the two forms, unless that hole went over 4.2 Å away. Where it's over 0.1 eV the lower, those comparisons leave out the other methods' values that involve this charge, as a film's means always do. They leave out those values in every method where HSE06's hole didn't stay at the defect, and r²SCAN's lies over 0.2 eV above one that spread or went elsewhere. A formation energy has the Fermi level at the same method's conduction edge and has Kumagai and Oba's correction for a charge's images. A level (q/q′) is the Fermi level at which those charges' lowest forms tie. Unless they say otherwise, levels are counted from the same method's conduction edge in the perfect cell, with its atoms at rest, so a positive one is in the band. The valence edge is that cell's highest filled level, and a level under it means that the holes would rather be in the band. Two charges' forms may lie at different places, and what is calculated from both then includes the energy of that move. A site that has no such form, as one that traps nothing, has no value. At 30 sites of ten such defects in three compositions, r²SCAN's search was repeated with up to twice the starts and other random shakes. Of their 55 forms, 51 kept their energy within 0.05 eV. The other four differed by 0.3 to 0.5 eV (20 to 35% of r²SCAN's mean gap), two each way, so a search can miss a lower form. In cells four times as large, relaxed again in r²SCAN at the lower cutoff and with no new search, 55 formation energies moved by 0.13 eV, and 39 levels by 0.12 (root mean squares; both about 9% of that gap). Those of charged added O, of two holes and of two trapped electrons moved by up to 0.5. One lone hole spread further there. At the same structures, 16 r²SCAN levels differed in VASP by 0.04 eV, and 47 formation energies by 0.08 (root mean squares; 3 and 6% of that gap). From each method's conduction edge, 27 two-electron levels of added O, and of N, F or Cl in an O's place, lay on average 0.60 eV higher in r²SCAN than in the RPA with G₀W₀'s edge, and 0.42 higher in HSE06 (20 and 14% of G₀W₀'s gap). DD-PBE0's and HISS's differed from the RPA's by 2 and 4% of it (root mean squares). No energy or level of this defect in an amorphous film was compared with a measurement, so those and their trends with composition are unchecked. We found no sound measured energy of a peroxide of In, Ga or Zn. In crystals, the enthalpies of making Li₂O₂, SrO₂ and BaO₂ from their metals' oxides and O₂ were compared with measured ones, at 298 K and with r²SCAN's harmonic modes. HSE06's were too high by 0.29 eV for each added O (a root mean square; 49% of their size), which misses our bar of 0.2 eV, DD-PBE0's by 49%, HISS's by 41% and r²SCAN's by 27%. HSE06's changes between metals were off by 17% of the measured changes, within our bar of 50%. In crystalline β-Ga₂O₃ a spin resonance is put down to a hole that traps itself on one O, though that is disputed. r²SCAN's search found none there, which is a miss. HSE06's direct relaxation was added after that, and so doesn't count, but traps one, with its level 0.14 eV (3% of the gap) over the valence edge. HSE06's gap of amorphous InGaZnO₄ is 21% under measured ones, and DD-PBE0's and HISS's are 8 to 9% over."], "members": [{"member": "cell 1, site 169", "r²SCAN": -0.42, "HSE06": -0.83, "DD-PBE0": -0.84, "HISS": -0.94, "HSE06, relaxed": -0.85}, {"member": "cell 2, site 172", "r²SCAN": -0.3, "HSE06": -0.99, "DD-PBE0": -1.01, "HISS": -1.33, "HSE06, relaxed": -1.0}, {"member": "cell 3, site 151", "r²SCAN": -0.18, "HSE06": -0.48, "DD-PBE0": -0.47, "HISS": -0.43, "HSE06, relaxed": -0.47}, {"member": "cell 4, site 146", "note": "Its charges' forms lie 2.1 Å apart.", "r²SCAN": -0.36, "HSE06": -0.86, "DD-PBE0": -0.87, "HISS": -0.99, "HSE06, relaxed": -0.84}, {"member": "cell 5, site 155", "note": "Its defect led to a lower form of the cell.", "r²SCAN": -0.44, "HSE06": -0.77, "DD-PBE0": -0.78, "HISS": -0.85, "HSE06, relaxed": -0.77}, {"member": "cell 6, site 133", "note": "Its charges' forms lie 2.3 Å apart.", "r²SCAN": -0.06, "HSE06": -0.59, "DD-PBE0": -0.59, "HISS": -0.72, "HSE06, relaxed": -0.59}, {"member": "cell 7, site 106", "note": "Its charges' forms lie 3.0 Å apart.", "r²SCAN": -0.66, "HSE06": -1.14, "DD-PBE0": -1.16, "HISS": -1.41}, {"member": "cell 8, site 87", "r²SCAN": -0.34, "HSE06": -0.72, "DD-PBE0": -0.73, "HISS": -0.72, "HSE06, relaxed": -0.77}], "agreement": {"margin": 0.05, "all methods": {"on_each_member's_sign": {"agree": 8, "disagree": 0}, "on_each_pair's_order": {"agree": 17, "disagree": 5, "too_close_to_tell": 6}}, "HSE06 against r²SCAN": {"on_each_member's_sign": {"agree": 8, "disagree": 0}, "on_each_pair's_order": {"agree": 18, "disagree": 5, "too_close_to_tell": 5}, "mean_difference": -0.452, "mean_absolute_difference_as_percent_of_the_mean_size": 131.2, "mean_absolute_difference_in_changes_between_members_as_percent_of_their_mean_size": 70.7}, "DD-PBE0 against r²SCAN": {"on_each_member's_sign": {"agree": 8, "disagree": 0}, "on_each_pair's_order": {"agree": 18, "disagree": 5, "too_close_to_tell": 5}, "mean_difference": -0.461, "mean_absolute_difference_as_percent_of_the_mean_size": 133.7, "mean_absolute_difference_in_changes_between_members_as_percent_of_their_mean_size": 73.6}, "HISS against r²SCAN": {"on_each_member's_sign": {"agree": 8, "disagree": 0}, "on_each_pair's_order": {"agree": 18, "disagree": 5, "too_close_to_tell": 5}, "mean_difference": -0.579, "mean_absolute_difference_as_percent_of_the_mean_size": 167.8, "mean_absolute_difference_in_changes_between_members_as_percent_of_their_mean_size": 138.9}, "HSE06, relaxed against r²SCAN": {"on_each_member's_sign": {"agree": 7, "disagree": 0}, "on_each_pair's_order": {"agree": 11, "disagree": 5, "too_close_to_tell": 5}, "mean_difference": -0.456, "mean_absolute_difference_as_percent_of_the_mean_size": 151.9, "mean_absolute_difference_in_changes_between_members_as_percent_of_their_mean_size": 100.0}}}, {"quantity": "the formation energy at charge +2, in eV", "methods_and_checks": ["Plane-wave PAW DFT in our DFT code, in periodic amorphous cells of about 72 metal atoms that a learned potential quenched and r²SCAN relaxed. r²SCAN found the structures, and the hybrids are single points there. DD-PBE0 has 1/ε∞ of exact exchange, and HISS is a double range-separated hybrid. Each site is an O that was chosen for having the largest share of its cell's highest filled level in r²SCAN. \"HSE06, relaxed\" is no single point, but has each structure converged again in HSE06. At each charge DFT relaxed starting structures about the site. Where a first round of those gave a form of the wanted sort, with an even number of electrons, a learned potential proposed more. The lowest form of that sort was taken, which needn't be the lowest in the cell. Where hops were searched, it then settled, step by step, into any lower minimum that it reaches with its charge kept, either over less than 0.2 eV or, if that minimum is no hop away, by a way no higher than its lowest hop. The film wasn't annealed about it. No atom comes or goes, and charge 0 is the perfect film. At +2 two O are bonded, as a peroxide. The first starts lay within about 3.5 Å of the chosen O, and were followed wherever they relaxed to. At +1 one hole is trapped, within 4.2 Å of the chosen O, and may lie on other atoms. A single hole counts as trapped if two atoms have at least 0.45 of its spin in r²SCAN, by Hirshfeld's moments. r²SCAN tends to spread a hole, and to distort the film too little about it. It may find none where a hybrid would, and the hybrids' single points may bind one too weakly. That, or a missed form, would make the correlation energy U too low. So a hole was also relaxed in HSE06 directly, with the metals pushed back from one O near the defect, and the spin set there. It began from r²SCAN's lowest minimum, or from the form with no hole, and r²SCAN's starts may include its result. In \"HSE06, relaxed\", levels and comparisons between sites take the lower of the two forms, unless that hole went over 4.2 Å away. Where it's over 0.1 eV the lower, those comparisons leave out the other methods' values that involve this charge, as a film's means always do. They leave out those values in every method where HSE06's hole didn't stay at the defect, and r²SCAN's lies over 0.2 eV above one that spread or went elsewhere. A formation energy has the Fermi level at the same method's conduction edge and has Kumagai and Oba's correction for a charge's images. A level (q/q′) is the Fermi level at which those charges' lowest forms tie. Unless they say otherwise, levels are counted from the same method's conduction edge in the perfect cell, with its atoms at rest, so a positive one is in the band. The valence edge is that cell's highest filled level, and a level under it means that the holes would rather be in the band. Two charges' forms may lie at different places, and what is calculated from both then includes the energy of that move. A site that has no such form, as one that traps nothing, has no value. At 30 sites of ten such defects in three compositions, r²SCAN's search was repeated with up to twice the starts and other random shakes. Of their 55 forms, 51 kept their energy within 0.05 eV. The other four differed by 0.3 to 0.5 eV (20 to 35% of r²SCAN's mean gap), two each way, so a search can miss a lower form. In cells four times as large, relaxed again in r²SCAN at the lower cutoff and with no new search, 55 formation energies moved by 0.13 eV, and 39 levels by 0.12 (root mean squares; both about 9% of that gap). Those of charged added O, of two holes and of two trapped electrons moved by up to 0.5. One lone hole spread further there. At the same structures, 16 r²SCAN levels differed in VASP by 0.04 eV, and 47 formation energies by 0.08 (root mean squares; 3 and 6% of that gap). From each method's conduction edge, 27 two-electron levels of added O, and of N, F or Cl in an O's place, lay on average 0.60 eV higher in r²SCAN than in the RPA with G₀W₀'s edge, and 0.42 higher in HSE06 (20 and 14% of G₀W₀'s gap). DD-PBE0's and HISS's differed from the RPA's by 2 and 4% of it (root mean squares). No energy or level of this defect in an amorphous film was compared with a measurement, so those and their trends with composition are unchecked. We found no sound measured energy of a peroxide of In, Ga or Zn. In crystals, the enthalpies of making Li₂O₂, SrO₂ and BaO₂ from their metals' oxides and O₂ were compared with measured ones, at 298 K and with r²SCAN's harmonic modes. HSE06's were too high by 0.29 eV for each added O (a root mean square; 49% of their size), which misses our bar of 0.2 eV, DD-PBE0's by 49%, HISS's by 41% and r²SCAN's by 27%. HSE06's changes between metals were off by 17% of the measured changes, within our bar of 50%. In crystalline β-Ga₂O₃ a spin resonance is put down to a hole that traps itself on one O, though that is disputed. r²SCAN's search found none there, which is a miss. HSE06's direct relaxation was added after that, and so doesn't count, but traps one, with its level 0.14 eV (3% of the gap) over the valence edge. HSE06's gap of amorphous InGaZnO₄ is 21% under measured ones, and DD-PBE0's and HISS's are 8 to 9% over."], "members": [{"member": "cell 1, site 169", "r²SCAN": 2.17, "HSE06": 2.47, "DD-PBE0": 3.15, "HISS": 3.37, "HSE06, relaxed": 2.55}, {"member": "cell 2, site 172", "r²SCAN": 2.65, "HSE06": 2.81, "DD-PBE0": 3.5, "HISS": 3.71, "HSE06, relaxed": 2.88}, {"member": "cell 3, site 151", "r²SCAN": 2.38, "HSE06": 2.65, "DD-PBE0": 3.33, "HISS": 3.56, "HSE06, relaxed": 2.66}, {"member": "cell 4, site 146", "r²SCAN": 2.42, "HSE06": 2.62, "DD-PBE0": 3.3, "HISS": 3.44, "HSE06, relaxed": 2.72}, {"member": "cell 5, site 155", "note": "Its defect led to a lower form of the cell.", "r²SCAN": 1.94, "HSE06": 2.27, "DD-PBE0": 2.96, "HISS": 3.21, "HSE06, relaxed": 2.3}, {"member": "cell 6, site 133", "r²SCAN": 2.69, "HSE06": 2.88, "DD-PBE0": 3.57, "HISS": 3.74, "HSE06, relaxed": 2.91}, {"member": "cell 7, site 106", "r²SCAN": 1.94, "HSE06": 2.25, "DD-PBE0": 2.94, "HISS": 3.24}, {"member": "cell 8, site 87", "r²SCAN": 2.07, "HSE06": 2.29, "DD-PBE0": 2.97, "HISS": 3.19, "HSE06, relaxed": 2.28}], "agreement": {"margin": 0.05, "all methods": {"on_each_member's_sign": {"agree": 8, "disagree": 0}, "on_each_pair's_order": {"agree": 23, "disagree": 1, "too_close_to_tell": 4}}, "HSE06 against r²SCAN": {"on_each_member's_sign": {"agree": 8, "disagree": 0}, "on_each_pair's_order": {"agree": 23, "disagree": 0, "too_close_to_tell": 5}, "mean_difference": 0.248, "mean_absolute_difference_as_percent_of_the_mean_size": 10.8, "mean_absolute_difference_in_changes_between_members_as_percent_of_their_mean_size": 21.3}, "DD-PBE0 against r²SCAN": {"on_each_member's_sign": {"agree": 8, "disagree": 0}, "on_each_pair's_order": {"agree": 23, "disagree": 0, "too_close_to_tell": 5}, "mean_difference": 0.933, "mean_absolute_difference_as_percent_of_the_mean_size": 40.9, "mean_absolute_difference_in_changes_between_members_as_percent_of_their_mean_size": 21.3}, "HISS against r²SCAN": {"on_each_member's_sign": {"agree": 8, "disagree": 0}, "on_each_pair's_order": {"agree": 23, "disagree": 0, "too_close_to_tell": 5}, "mean_difference": 1.15, "mean_absolute_difference_as_percent_of_the_mean_size": 50.4, "mean_absolute_difference_in_changes_between_members_as_percent_of_their_mean_size": 35.2}, "HSE06, relaxed against r²SCAN": {"on_each_member's_sign": {"agree": 7, "disagree": 0}, "on_each_pair's_order": {"agree": 18, "disagree": 0, "too_close_to_tell": 3}, "mean_difference": 0.283, "mean_absolute_difference_as_percent_of_the_mean_size": 12.1, "mean_absolute_difference_in_changes_between_members_as_percent_of_their_mean_size": 23.5}}}, {"quantity": "the formation energy at charge +1, in eV", "methods_and_checks": ["Plane-wave PAW DFT in our DFT code, in periodic amorphous cells of about 72 metal atoms that a learned potential quenched and r²SCAN relaxed. r²SCAN found the structures, and the hybrids are single points there. DD-PBE0 has 1/ε∞ of exact exchange, and HISS is a double range-separated hybrid. Each site is an O that was chosen for having the largest share of its cell's highest filled level in r²SCAN. \"HSE06, relaxed\" is no single point, but has each structure converged again in HSE06. At each charge DFT relaxed starting structures about the site. Where a first round of those gave a form of the wanted sort, with an even number of electrons, a learned potential proposed more. The lowest form of that sort was taken, which needn't be the lowest in the cell. Where hops were searched, it then settled, step by step, into any lower minimum that it reaches with its charge kept, either over less than 0.2 eV or, if that minimum is no hop away, by a way no higher than its lowest hop. The film wasn't annealed about it. No atom comes or goes, and charge 0 is the perfect film. At +2 two O are bonded, as a peroxide. The first starts lay within about 3.5 Å of the chosen O, and were followed wherever they relaxed to. At +1 one hole is trapped, within 4.2 Å of the chosen O, and may lie on other atoms. A single hole counts as trapped if two atoms have at least 0.45 of its spin in r²SCAN, by Hirshfeld's moments. r²SCAN tends to spread a hole, and to distort the film too little about it. It may find none where a hybrid would, and the hybrids' single points may bind one too weakly. That, or a missed form, would make the correlation energy U too low. So a hole was also relaxed in HSE06 directly, with the metals pushed back from one O near the defect, and the spin set there. It began from r²SCAN's lowest minimum, or from the form with no hole, and r²SCAN's starts may include its result. In \"HSE06, relaxed\", levels and comparisons between sites take the lower of the two forms, unless that hole went over 4.2 Å away. Where it's over 0.1 eV the lower, those comparisons leave out the other methods' values that involve this charge, as a film's means always do. They leave out those values in every method where HSE06's hole didn't stay at the defect, and r²SCAN's lies over 0.2 eV above one that spread or went elsewhere. A formation energy has the Fermi level at the same method's conduction edge and has Kumagai and Oba's correction for a charge's images. A level (q/q′) is the Fermi level at which those charges' lowest forms tie. Unless they say otherwise, levels are counted from the same method's conduction edge in the perfect cell, with its atoms at rest, so a positive one is in the band. The valence edge is that cell's highest filled level, and a level under it means that the holes would rather be in the band. Two charges' forms may lie at different places, and what is calculated from both then includes the energy of that move. A site that has no such form, as one that traps nothing, has no value. At 30 sites of ten such defects in three compositions, r²SCAN's search was repeated with up to twice the starts and other random shakes. Of their 55 forms, 51 kept their energy within 0.05 eV. The other four differed by 0.3 to 0.5 eV (20 to 35% of r²SCAN's mean gap), two each way, so a search can miss a lower form. In cells four times as large, relaxed again in r²SCAN at the lower cutoff and with no new search, 55 formation energies moved by 0.13 eV, and 39 levels by 0.12 (root mean squares; both about 9% of that gap). Those of charged added O, of two holes and of two trapped electrons moved by up to 0.5. One lone hole spread further there. At the same structures, 16 r²SCAN levels differed in VASP by 0.04 eV, and 47 formation energies by 0.08 (root mean squares; 3 and 6% of that gap). From each method's conduction edge, 27 two-electron levels of added O, and of N, F or Cl in an O's place, lay on average 0.60 eV higher in r²SCAN than in the RPA with G₀W₀'s edge, and 0.42 higher in HSE06 (20 and 14% of G₀W₀'s gap). DD-PBE0's and HISS's differed from the RPA's by 2 and 4% of it (root mean squares). No energy or level of this defect in an amorphous film was compared with a measurement, so those and their trends with composition are unchecked. We found no sound measured energy of a peroxide of In, Ga or Zn. In crystals, the enthalpies of making Li₂O₂, SrO₂ and BaO₂ from their metals' oxides and O₂ were compared with measured ones, at 298 K and with r²SCAN's harmonic modes. HSE06's were too high by 0.29 eV for each added O (a root mean square; 49% of their size), which misses our bar of 0.2 eV, DD-PBE0's by 49%, HISS's by 41% and r²SCAN's by 27%. HSE06's changes between metals were off by 17% of the measured changes, within our bar of 50%. In crystalline β-Ga₂O₃ a spin resonance is put down to a hole that traps itself on one O, though that is disputed. r²SCAN's search found none there, which is a miss. HSE06's direct relaxation was added after that, and so doesn't count, but traps one, with its level 0.14 eV (3% of the gap) over the valence edge. HSE06's gap of amorphous InGaZnO₄ is 21% under measured ones, and DD-PBE0's and HISS's are 8 to 9% over."], "members": [{"member": "cell 1, site 169", "r²SCAN": 1.3, "HSE06": 1.65, "DD-PBE0": 1.99, "HISS": 2.15, "HSE06, relaxed": 1.7}, {"member": "cell 2, site 172", "r²SCAN": 1.48, "HSE06": 1.9, "DD-PBE0": 2.25, "HISS": 2.52, "HSE06, relaxed": 1.94}, {"member": "cell 3, site 151", "r²SCAN": 1.28, "HSE06": 1.56, "DD-PBE0": 1.9, "HISS": 2.0, "HSE06, relaxed": 1.57}, {"member": "cell 4, site 146", "r²SCAN": 1.39, "HSE06": 1.74, "DD-PBE0": 2.09, "HISS": 2.22, "HSE06, relaxed": 1.78}, {"member": "cell 5, site 155", "note": "Its defect led to a lower form of the cell.", "r²SCAN": 1.19, "HSE06": 1.52, "DD-PBE0": 1.87, "HISS": 2.03, "HSE06, relaxed": 1.53}, {"member": "cell 6, site 133", "r²SCAN": 1.38, "HSE06": 1.73, "DD-PBE0": 2.08, "HISS": 2.23, "HSE06, relaxed": 1.75}, {"member": "cell 7, site 106", "r²SCAN": 1.3, "HSE06": 1.7, "DD-PBE0": 2.05, "HISS": 2.33, "HSE06, relaxed": 1.71}, {"member": "cell 8, site 87", "r²SCAN": 1.21, "HSE06": 1.51, "DD-PBE0": 1.85, "HISS": 1.95, "HSE06, relaxed": 1.52}], "agreement": {"margin": 0.05, "all methods": {"on_each_member's_sign": {"agree": 8, "disagree": 0}, "on_each_pair's_order": {"agree": 18, "disagree": 2, "too_close_to_tell": 8}}, "HSE06 against r²SCAN": {"on_each_member's_sign": {"agree": 8, "disagree": 0}, "on_each_pair's_order": {"agree": 19, "disagree": 0, "too_close_to_tell": 9}, "mean_difference": 0.348, "mean_absolute_difference_as_percent_of_the_mean_size": 26.4, "mean_absolute_difference_in_changes_between_members_as_percent_of_their_mean_size": 47.7}, "DD-PBE0 against r²SCAN": {"on_each_member's_sign": {"agree": 8, "disagree": 0}, "on_each_pair's_order": {"agree": 19, "disagree": 0, "too_close_to_tell": 9}, "mean_difference": 0.694, "mean_absolute_difference_as_percent_of_the_mean_size": 52.7, "mean_absolute_difference_in_changes_between_members_as_percent_of_their_mean_size": 51.7}, "HISS against r²SCAN": {"on_each_member's_sign": {"agree": 8, "disagree": 0}, "on_each_pair's_order": {"agree": 19, "disagree": 2, "too_close_to_tell": 7}, "mean_difference": 0.863, "mean_absolute_difference_as_percent_of_the_mean_size": 65.5, "mean_absolute_difference_in_changes_between_members_as_percent_of_their_mean_size": 116.4}, "HSE06, relaxed against r²SCAN": {"on_each_member's_sign": {"agree": 8, "disagree": 0}, "on_each_pair's_order": {"agree": 19, "disagree": 0, "too_close_to_tell": 9}, "mean_difference": 0.371, "mean_absolute_difference_as_percent_of_the_mean_size": 28.2, "mean_absolute_difference_in_changes_between_members_as_percent_of_their_mean_size": 58.5}}}]}